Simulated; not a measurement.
{"formula": "FeNi8B2", "space_group": "C2/m", "property": "magnetic ground state among collinear orders", "method": {"name": "r²SCAN", "program": "dft", "known_error": "On metals of V to Ni other than oxides and halides in our tests, it told rightly whether a magnet has a net moment or is an antiferromagnet in 82 of 96, made strong magnets' net moments 14% too large on average, and gave moments to 13 of 22 that have no magnetic order. Its competing phases and elements may have used any of our builds. Put on one zero, their energies agreed within 0.13 meV per atom in nine of ten, but about one magnetic run in fifty ended in another state."}, "notes": ["The moments are spins alone, and a site's is that within a sphere whose radius is about 0.4 of its atom's shortest bond.", "A label such as Ni1 counts that element's sites, in the structure's order.", "r²SCAN puts the magnetic metals Cr, Fe and Co too low in energy beside many of their compounds, so one that has been made can seem unstable, most of all where that element is among its competing phases.", "Plain r²SCAN's moments in the antiferromagnetic metals that we tested were about right where the measured ones are large, but 1 to 2 μB too high where those are about 2 μB or less. Plain r²SCAN also gives moments, small or large, to many metals that have no magnetic order."], "caution": "Some of these results are doubtful; see the notes after them.", "structure": {"cell": {"a": 6.287, "b": 9.275, "c": 3.862, "beta": 104.67}, "sites": [["Fe", "2a", 0, 0, 0], ["Ni", "4g", 0, 0.2517, 0], ["Ni", "4i", 0.3918, 0, 0.2003], ["Ni", "8j", 0.1987, 0.1299, 0.5844], ["B", "4h", 0, 0.3162, 0.5]], "relaxed_in": "r²SCAN", "starting_structure": "a calculated one from the Alexandria database"}, "values": {"magnetic_order": "antiferromagnetic", "kind_of_order_is_decided_in_this_method": true, "net_moment_μB_per_formula_unit": 0.0, "site_moments_μB": {"Fe": [3.17, -3.17], "Ni1": [0.35, -0.35], "Ni2": [0.39, -0.39], "Ni3": [0.28, -0.28]}, "list_of_orders": [{"order": "the ground state's order (spins opposed in none of the Fe–Fe pairs at 3.86 Å and all at 5.60 Å)", "energy_meV_per_magnetic_atom": -6.7}, {"order": "parallel spins", "energy_meV_per_magnetic_atom": 0}, {"order": "spins opposed in none of the Fe–Fe pairs at 3.86 Å and half at 5.60 Å", "energy_meV_per_magnetic_atom": 32}, {"order": "spins opposed in half of the Fe–Fe pairs at 3.86 Å and half at 5.60 Å", "energy_meV_per_magnetic_atom": 80}, {"order": "spins opposed in all of the Fe–Fe pairs at 3.86 Å and none at 5.60 Å", "energy_meV_per_magnetic_atom": 105}]}, "ground_state": {"method": "r²SCAN", "program": "dft", "energy_above_hull_meV_per_atom": 106}, "notes_on_the_results": {"notes": ["By their coarse meshes of k-points, the list's energies can be several meV off.", "Spins are parallel out to 3.86 Å, and opposed in all of the Fe–Fe pairs at 5.60 Å and in none at 6.29 Å. The spins form alternating (010) layers, 4.6 Å apart.", "This is the lowest state found from nine collinear starts. The list's distances and energies, per Fe, are from rougher runs with fewer k-points, on the structure relaxed from parallel spins. With the two compared states relaxed and with the full k-points, this state lies 5.6 meV per Fe below parallel spins. The list leaves out further states, from +117 up."]}}